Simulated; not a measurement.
{"formula": "ScHfIrAu", "space_group": "P4mm", "property": "plasma frequency and Fermi velocity", "method": {"name": "r²SCAN", "program": "The DFT code and BoltzTraP2 26.3.1", "known_error": "In our tests on 28 metals, its plasma frequencies missed the measured ones by 13% in the median and were mostly too high, most of all in the magnets Fe and FeSn, at 1.7 and 2.6 times the measured."}, "notes": ["BoltzTraP2 interpolated the bands from 252 irreducible k-points. The sums over the Fermi surface are at 300 K, without spin–orbit coupling. The plasma frequency is Drude's, unscreened. All electrons are taken to have one mean free path λ, which isn't calculated. Correlations that make electrons heavier are left out."], "values": {"plasma_frequency_eV": 4.55, "rms_fermi_velocity_1e5_m_per_s": 4.38, "resistivity_times_mean_free_path_1e-16_ohm_m2": 11.5, "lowest_plasma_frequency_eV": 3.88, "highest_plasma_frequency_eV": 4.85, "resistivity_times_mean_free_path_along_best_axis_1e-16_ohm_m2": 10.2, "resistivity_times_mean_free_path_along_worst_axis_1e-16_ohm_m2": 15.5}, "structure": {"cell": {"a": 3.188, "c": 7.177}, "sites": [["Sc", "1a", 0, 0, 0], ["Hf", "1a", 0, 0, 0.4714], ["Ir", "1b", 0.5, 0.5, 0.2434], ["Au", "1b", 0.5, 0.5, 0.737]], "relaxed_in": "r²SCAN", "starting_structure": "a calculated one from the Alexandria database"}, "ground_state": {"method": "r²SCAN", "program": "dft", "energy_above_hull_meV_per_atom": 117, "magnetic_order": "none"}, "notes_on_the_results": {"notes": ["The plasma frequency is 4.85 eV in the ab plane and 3.88 along c, with a root mean square of 4.55. On their own k-mesh, these sums have 0.75 states per eV and atom at the Fermi level.", "The resistivity times λ is 10.2 × 10⁻¹⁶ Ω m² in the ab plane and 15.5 along c, with a harmonic mean of 11.5."]}, "run_times": {"this_property": ["r²SCAN single point with band energies, 3 runs (4 atoms, 576 k-points): from 18 s (bands at 105 k-points) to 26 s (bands at 252 k-points) on 4 vCPUs (Intel Xeon), summing to 66 s.", "BoltzTraP2, band interpolation and Boltzmann transport, 2 runs (4 atoms, 4 bands): 9 s (105 irreducible k-points) and 9 s (252 irreducible k-points) on 4 vCPUs (Intel Xeon).", "Together these used 5.6 vCPU-minutes."]}}